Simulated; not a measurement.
{"formula": "Mn23C6", "space_group": "Fm-3m", "property": "surface energy and work function", "of": {"face": "(1 1 1)", "termination": "3 Mn, with 3 Mn at 0.29 Å and 2 C at 0.58 Å beneath it as cut"}, "method": {"name": "r²SCAN on a slab", "program": "dft", "known_error": "In our r²SCAN tests on four faces of Fe and Ni, work functions were 0.25 to 1.0 eV too low, and Fe's mean surface energy matched measurement; other magnets' are untested."}, "notes": ["Those differ slightly, which adds to the error of any difference between the runs, and can by itself fail a check.", "The slab was started in the crystal's magnetic order, and no other was tried at the face.", "The surface stress is rough: in our test on one face of a metal, it went from 0.8 to 1.9 N/m with the mesh and the thickness.", "The moments are sizes, for each element's outermost atoms, however deep those lie. Each is within a sphere whose radius is about 0.4 of its atom's shortest bond, so a change in that bond at the face changes the value by that alone.", "The cut breaks 55.0 Mn–Mn (2.39 to 2.96 Å) and 12.2 Mn–C (2.02 to 2.11 Å) bonds per nm², for the two new faces together.", "The slab is bare and stoichiometric. A learned potential (PET-OMat) chose its cut and starting positions, from which r²SCAN relaxed it. A reconstruction may have been missed, and no other thickness was tried.", "The remaining notes are on the crystal's structure and ground state.", "A non-collinear magnetic order, of which none was calculated, may be lower.", "r²SCAN can give a metal moments that are too large, or that the real one lacks, and can choose the wrong order.", "r²SCAN's large moments on Mn made several metals' volumes over 5% too large in our tests."], "caution": "The crystal's structure or ground state is in some doubt; see the notes after the results.", "values": {"surface_energy_J_per_m2": 1.77, "work_function_eV": 4.07, "tensile_surface_stress_averaged_over_directions_N_per_m": 0.7, "outer_atoms_move_out_from_slab_middle_A": {"Mn": 0.08}, "moment_within_spheres_of_topmost_atoms_μB": {"Mn": 3.31}, "their_moment_within_spheres_in_the_crystal_μB": {"Mn": 1.75}}, "structure": {"cell": {"a": 10.651}, "sites": [["Mn", "4a", 0, 0, 0], ["Mn", "8c", 0.25, 0.25, 0.25], ["Mn", "32f", 0.384, 0.384, 0.384], ["Mn", "48h", 0, 0.1687, 0.1687], ["C", "24e", 0.2832, 0, 0]], "relaxed_in": "r²SCAN", "starting_structure": "a measured one from the Crystallography Open Database", "slab": {"atoms": 58, "thickness_A": 12.3, "surface_cell": {"a": 7.52, "b": 7.54, "gamma": 119.9}}}, "ground_state": {"method": "r²SCAN", "program": "dft", "energy_above_hull_meV_per_atom": 94, "magnetic_order": "ferrimagnetic", "kind_of_order_is_decided_in_this_method": false}, "notes_on_the_results": {"notes": ["The remaining notes are on the crystal's structure and ground state.", "The magnetic order is undecided, since the lowest states are too close to rank with confidence.", "In its magnetic order, a distortion strains the crystal by up to 0.4% and shifts atoms by up to 0.10 Å, which is averaged out in the structure that is given."]}, "run_times": {"this_property": ["The learned potential PET-OMat, first guess at the structure, which DFT may not use (29 atoms): 14 s on 4 vCPUs (Intel Xeon).", "The learned potential PET-OMat, screening and relaxations of candidate slabs, 3 runs (at most 96 atoms): from 71 s (3 faces) to 99 s (1 face) on 16 vCPUs (AMD EPYC), summing to 4.0 min.", "r²SCAN relaxation in a fixed cell (58 atoms, 25 k-points, spin-polarised, cell with vacuum, 9 steps): 5.8 min on 16 vCPUs (AMD EPYC).", "r²SCAN single point, 2 runs (58 atoms, 64 k-points, spin-polarised, cell with vacuum): 33 to 35 min each on 16 vCPUs (AMD EPYC).", "r²SCAN single point (29 atoms, 704 k-points, spin-polarised): 4.9 min on 32 vCPUs (AMD EPYC).", "r²SCAN single point (29 atoms, 832 k-points, spin-polarised): 5.2 min on 16 vCPUs (AMD EPYC).", "r²SCAN relaxation in a fixed cell (58 atoms, 25 k-points, spin-polarised, cell with vacuum, 10 steps): 70 min on 16 vCPUs (Intel Xeon 6975P-C).", "r²SCAN relaxation in a fixed cell, 2 runs (87 atoms, 20 k-points, spin-polarised, cell with vacuum): 35 min (13 steps) and 38 min (17 steps) on 16 vCPUs (Intel Xeon).", "r²SCAN single point (87 atoms, 48 k-points, spin-polarised, cell with vacuum): 18 s on one H100 GPU.", "r²SCAN single point, 2 runs (spin-polarised): 5.3 min (29 atoms, 864 k-points) and 13 min (87 atoms, 48 k-points, cell with vacuum) on 16 vCPUs.", "Together these used 68 vCPU-hours and 18 s of an H100.", "These runs were for 4 cuts of its faces together."]}}